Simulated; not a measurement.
{"subject": "Diffusion of Pd along the coincidence interface of Mo(001) with TiN(001)", "series": ["Solutes and the host's own atoms diffusing along the coincidence interface of Mo(001) with TiN(001), in which the moving element changes", "Diffusion of Pd along interfaces of Mo (bcc), in which the liner or cap changes"], "method": "Plane-wave PAW r²SCAN, at a cutoff of 510 eV, with no spin–orbit coupling, zero-point energy, tunnelling or entropy. The periodic cell has 146 sites and one defect, 8.9 Å from its images. Its size is fixed, as are the atoms at its second interface, 15.0 Å away through the Mo and 8.6 Å on the other side. The perfect crystal's cell has 128 sites, and meshes that are about as dense. A learned potential proposed the defect's forms and the hops between them, some of several atoms at once, from 4.5 Å into the Mo, where heights are negative, to 1.0 Å beyond the interface. The guest wasn't tried on the sites of the TiN or inside that, where it may lie lower. An optimiser of ours then relaxed on r²SCAN's forces the forms that might be lowest, and the forms and saddles of the lowest routes, aiming at 0.03 eV/Å, on 5 k-points and with a Gaussian smearing of 0.25 eV. Those runs had no spin. It passed by those of the host's hops that the potential, corrected by the case's DFT results, put about 0.3 eV or more under their route's top. Hops in which atoms pass from site to site in a ring round the cell were left out. Each relaxed hop was traced from end to end, in steps that move no atom by more than about 1 Å, so a short one may have no points but its ends and its top. No frequencies were calculated. Each energy is a single point on 33 k-points, with a search for lower electronic states, extrapolated from a smearing of 0.15 eV. There the program solves a few k-points and interpolates to the rest, and the search's trials take a coarser mesh. The other methods are such single points on r²SCAN's deciding structures, on 33 k-points, scaled to their own volume of Mo: PBEsol (480 eV, lengths × 0.9932) and RPBE (480 eV, lengths × 1.008). Lengths, charges and moments are r²SCAN's. A route is a chain of hops that carries Pd on without end, at least partly along the named direction, and its migration barrier is its highest point over that defect's lowest form. A guest and its vacancy or extra atom travel together, within about half the cell's width, so routes on which they part are left out. Each activation energy counts from the lowest state in its own cell, so where the interface binds the mover it can have a higher one than the crystal and still carry more. An activation energy adds the cost of forming that defect from the lowest state of Pd in the same cell, with the host's atoms taken from or given to the perfect crystal.", "known_errors": "In random cases without a gap, a second search, twice as hard and on another potential, changed the easiest direction's value by 0.03 eV on average (2% of the mean value), and by over 0.1 eV in 4 of 32, and the other direction's by 0.02 eV on average (1% of the mean value), and by over 0.1 eV in 3 of 32. In tests, mostly of metals' grain boundaries, a new search in a cell of about twice the area changed the easiest direction's value by 0.15 eV on average (8% of the mean value), and by over 0.1 eV in 7 of 12, and the other direction's by 0.13 eV on average (6% of the mean value), and by over 0.1 eV in 3 of 11. One ordered boundary or interface at 0 K isn't a real one, which is more disordered and has many routes.", "lab_check": "This sort missed its lab check, of activation energies along wires' interfaces. Differences between liners or caps were off by 0.39 eV, or 128% of their measured size. Real liners and caps are often amorphous, and ours are crystals.", "clean_interface": {"method": "r²SCAN", "surface_cells_of_wire_and_partner": [8, 9], "angle_between_their_shortest_lattice_vectors_deg": 45.0, "wire_strain_percent": 0, "partner_principal_strains_percent": [-0.7, -0.7], "wire_thickness_A": 15.0, "partner_thickness_A": 8.7, "wire_atoms_in_a_full_layer": 8, "wire_atoms_added_at_the_interface": 2, "wires_outer_layers": [{"atoms": 10, "spacing_from_the_partners_first_layer_A": 2.23}], "pairs_across_the_interface": {"Mo-N": {"shortest_A": 2.03, "within_2.7_A": {"pairs_per_nm2": 11.3, "mean_A": 2.19}}, "Mo-Ti": {"shortest_A": 2.56, "within_3.77_A": {"pairs_per_nm2": 46.6, "mean_A": 3.04}}}, "work_of_separation_J_m2": 2.38, "parted_face": "The faces keep the interface's own arrangement or number of atoms, so they aren't both perfect.", "work_of_adhesion_against_a_perfect_face_J_m2": 2.26, "work_of_parting_one_layer_within_the_wire_J_m2": 4.89, "found_by": "learned potentials' searches over translations and the number of the wire's atoms, with the lowest forms relaxed in r²SCAN. The orientation and termination were chosen, and the interface was kept sharp."}, "in_the_perfect_crystal": [{"defect": "Pd on a site", "searched": {"PET-MAD": {"starts": 5, "forms": 1}, "r²SCAN": {"forms": 1}}, "forms": [{"form": "A", "Pd": {"neighbours_A": {"Mo": [2.77, 2.77, 2.78, 2.78, 2.78, 2.78, 2.78, 2.78, 3.1, 3.1, 3.1, 3.1, 3.1, 3.11]}, "next_atom_beyond_those_A": 4.45, "Voronoi_volume_A3": 16.1, "from_the_nearest_Mo_site_A": 0.0, "Bader_charge_e": -0.88}, "over_the_lowest_form_eV": {"r²SCAN": 0.0}}], "lowest_form_over_the_lowest_state_of_Pd_here_eV": {"r²SCAN": 0.0, "PBEsol": 0.0, "RPBE": 0.0}}, {"defect": "Pd in place of Mo, with one Mo vacancy", "searched": {"PET-MAD": {"starts": 25, "forms": 6, "paths": 13}, "r²SCAN": {"forms": 2, "paths": 2, "further_tops_looked_at": 1}}, "forms": [{"form": "A", "Pd": {"neighbours_A": {"Mo": [2.73, 2.73, 2.73, 2.81, 2.81, 2.81, 2.88, 3.0, 3.0, 3.0, 3.21, 3.21, 3.21]}, "next_atom_beyond_those_A": 4.31, "Voronoi_volume_A3": 17.6, "from_the_nearest_Mo_site_A": 0.16, "Bader_charge_e": -0.83}, "emptiest_Mo_site_before_it_was_emptied": {"neighbours_A": {"Mo": [2.73, 2.73, 2.73, 2.73, 2.73, 2.73, 2.73, 2.73, 3.15, 3.15, 3.15, 3.15, 3.15, 3.15]}, "next_atom_beyond_those_A": 4.46, "Voronoi_volume_A3": 15.6}, "nearest_atom_to_that_site_now_A": 2.57, "Pd_to_that_A": 2.57, "over_the_lowest_form_eV": {"r²SCAN": 0.0}}, {"form": "B", "Pd": {"neighbours_A": {"Mo": [2.78, 2.78, 2.78, 2.78, 2.78, 2.78, 2.79, 2.79, 3.09, 3.09, 3.09, 3.1, 3.12, 3.12]}, "next_atom_beyond_those_A": 4.44, "Voronoi_volume_A3": 16.1, "from_the_nearest_Mo_site_A": 0.02, "Bader_charge_e": -0.87}, "emptiest_Mo_site_before_it_was_emptied": {"neighbours_A": {"Mo": [2.73, 2.73, 2.73, 2.73, 2.73, 2.73, 2.73, 2.73, 3.15, 3.15, 3.15, 3.15, 3.15, 3.15]}, "next_atom_beyond_those_A": 4.46, "Voronoi_volume_A3": 15.6}, "nearest_atom_to_that_site_now_A": 2.69, "Pd_to_that_A": 4.44, "over_the_lowest_form_eV": {"r²SCAN": 0.53}}], "lowest_form_over_the_lowest_state_of_Pd_here_eV": {"r²SCAN": 2.55, "PBEsol": 2.49, "RPBE": 2.28}, "main_hops": [{"hop": 1, "between_forms": ["A", "A"], "atoms_that_move_A": [["Pd", 2.41]], "Pd_at_the_top": {"neighbours_A": {"Mo": [2.68, 2.68, 2.68, 2.68, 2.68, 2.68]}, "next_atom_beyond_those_A": 3.35, "Voronoi_volume_A3": 19.4, "Bader_charge_e": -0.68}, "top_over_its_two_ends_eV": {"r²SCAN": [0.78, 0.78]}, "top_over_the_lowest_form_eV": {"r²SCAN": 0.78}}, {"hop": 2, "between_forms": ["A", "B"], "atoms_that_move_A": [["Mo", 2.68]], "Mo_at_the_top": {"neighbours_A": {"Mo": [2.66, 2.66, 2.66, 2.69, 2.69, 2.74]}, "next_atom_beyond_those_A": 3.18, "Voronoi_volume_A3": 18.8, "Bader_charge_e": 0.14}, "top_over_its_two_ends_eV": {"r²SCAN": [1.39, 0.86]}, "top_over_the_lowest_form_eV": {"r²SCAN": 1.39}}], "lowest_route_in_any_direction": {"hops_in_a_repeat": 7, "repeat_A": 2.74, "highest_hop": 2, "migration_barrier_eV": {"r²SCAN": 1.39, "PBEsol": 1.25, "RPBE": 1.19}}}, {"defect": "Pd as an interstitial, or on a site beside an interstitial Mo atom", "not_calculated": "The learned potential put this defect's forms, and any routes that it found, over 1 eV above another's."}], "at_the_interface": [{"defect": "Pd on a site", "searched": {"PET-MAD": {"starts": 29, "forms": 13}, "r²SCAN": {"forms": 1}}, "forms": [{"form": "A", "Pd": {"height_A": -1.61, "neighbours_A": {"Ti": [2.52], "Mo": [2.69, 2.7, 2.7, 2.7, 2.81, 2.81, 2.81, 2.81, 2.88], "N": [3.35, 3.35, 3.36, 3.36]}, "next_atom_beyond_those_A": 4.01, "Voronoi_volume_A3": 15.8, "from_the_nearest_Mo_site_A": 0.21, "Bader_charge_e": -1.09}, "over_the_lowest_form_eV": {"r²SCAN": 0.0}}], "lowest_form_over_the_lowest_state_of_Pd_here_eV": {"r²SCAN": 0.0, "PBEsol": 0.0, "RPBE": 0.0}}, {"defect": "Pd in place of Mo, with one Mo vacancy", "searched": {"PET-MAD": {"starts": 197, "forms": 194, "paths": 316}, "r²SCAN": {"forms": 22, "paths": 15, "further_tops_looked_at": 28}}, "forms": [{"form": "A", "Pd": {"height_A": -1.56, "neighbours_A": {"Ti": [2.5], "Mo": [2.65, 2.65, 2.66, 2.68, 2.84, 2.84, 2.88, 2.88, 2.92], "N": [3.29, 3.29, 3.32, 3.32]}, "next_atom_beyond_those_A": 3.93, "Voronoi_volume_A3": 15.9, "from_the_nearest_Mo_site_A": 0.26, "Bader_charge_e": -1.01}, "emptiest_Mo_site_before_it_was_emptied": {"height_A": -0.82, "neighbours_A": {"N": [2.04]}, "next_atom_beyond_those_A": 2.52, "Voronoi_volume_A3": 15.1}, "nearest_atom_to_that_site_now_A": 1.58, "Pd_to_that_A": 4.7, "host_atoms_well_off_their_sites": 1, "over_the_lowest_form_eV": {"r²SCAN": 0.0}}, {"form": "B", "Pd": {"height_A": -1.45, "neighbours_A": {"Ti": [2.62], "Mo": [2.66, 2.69, 2.69, 2.76, 2.79, 2.88, 3.0, 3.05, 3.13], "N": [2.92, 3.27]}, "next_atom_beyond_those_A": 3.46, "Voronoi_volume_A3": 16.7, "from_the_nearest_Mo_site_A": 0.66, "Bader_charge_e": -0.9}, "emptiest_Mo_site_before_it_was_emptied": {"height_A": -0.82, "neighbours_A": {"N": [2.04]}, "next_atom_beyond_those_A": 2.52, "Voronoi_volume_A3": 15.1}, "nearest_atom_to_that_site_now_A": 1.77, "Pd_to_that_A": 4.17, "host_atoms_well_off_their_sites": 1, "over_the_lowest_form_eV": {"r²SCAN": 1.24}}, {"form": "C", "Pd": {"height_A": -0.83, "neighbours_A": {"N": [2.1], "Mo": [2.45, 2.7, 2.81], "Ti": [2.82]}, "next_atom_beyond_those_A": 2.85, "Voronoi_volume_A3": 17.9, "from_the_nearest_Mo_site_A": 0.17, "Bader_charge_e": -0.77}, "emptiest_Mo_site_before_it_was_emptied": {"height_A": -1.19, "neighbours_A": {"N": [2.3], "Mo": [2.6, 2.61, 2.67, 2.67, 2.86], "Ti": [2.78]}, "next_atom_beyond_those_A": 3.15, "Voronoi_volume_A3": 16.3}, "nearest_atom_to_that_site_now_A": 2.42, "Pd_to_that_A": 2.45, "over_the_lowest_form_eV": {"r²SCAN": 2.36}}], "lowest_form_over_the_lowest_state_of_Pd_here_eV": {"r²SCAN": 0.69, "PBEsol": 0.8, "RPBE": 0.59}, "main_hops": [{"hop": 1, "between_forms": ["B", "C"], "atoms_that_move_A": [["Pd", 2.16], ["Mo", 1.73]], "Pd_at_the_top": {"height_A": -0.99, "neighbours_A": {"N": [2.39, 2.95], "Mo": [2.51, 2.72, 2.87], "Ti": [2.63, 2.75]}, "next_atom_beyond_those_A": 3.17, "Voronoi_volume_A3": 18.6, "Bader_charge_e": -0.64}, "top_over_its_two_ends_eV": {"r²SCAN": [1.59, 0.47]}, "top_over_the_lowest_form_eV": {"r²SCAN": 2.83}}], "lowest_route_along_[010]": {"hops_in_a_repeat": 18, "repeat_A": {"[010]": 6.3, "[-100]": 6.3}, "highest_hop": 1, "migration_barrier_eV": {"r²SCAN": 2.83, "PBEsol": 2.78, "RPBE": 2.51}}, "lowest_route_along_[-100]": {"hops_in_a_repeat": 18, "repeat_A": {"[010]": 6.3, "[-100]": 6.3}, "highest_hop": 1, "migration_barrier_eV": {"r²SCAN": 2.83, "PBEsol": 2.78, "RPBE": 2.51}}}, {"defect": "Pd as an interstitial, or on a site beside an interstitial Mo atom", "searched": {"PET-MAD": {"starts": 259, "forms": 136, "paths": 861}, "r²SCAN": {"forms": 17, "paths": 10, "further_tops_looked_at": 16}}, "forms": [{"form": "A", "Pd": {"height_A": -2.13, "neighbours_A": {"Mo": [2.53, 2.54, 2.67, 2.75, 2.76, 2.82, 2.82, 2.92, 2.93], "Ti": [3.19]}, "next_atom_beyond_those_A": 3.53, "Voronoi_volume_A3": 16.5, "from_the_nearest_Mo_site_A": 0.45, "Bader_charge_e": -1.02}, "Mo_atom_farthest_off_a_site": {"height_A": -1.93, "neighbours_A": {"Mo": [2.37, 2.48, 2.48, 2.53, 2.53, 2.75, 2.77, 2.78, 2.84], "Ti": [3.05]}, "next_atom_beyond_those_A": 3.69, "Voronoi_volume_A3": 13.6, "from_the_nearest_Mo_site_A": 1.3}, "Pd_to_that_A": 4.19, "host_atoms_well_off_their_sites": 2, "over_the_lowest_form_eV": {"r²SCAN": 0.0}}, {"form": "B", "Pd": {"height_A": -1.81, "neighbours_A": {"Mo": [2.44, 2.58, 2.58, 2.69, 2.75, 2.8, 2.8, 2.81, 2.81], "Ti": [2.89]}, "next_atom_beyond_those_A": 3.43, "Voronoi_volume_A3": 15.2, "from_the_nearest_Mo_site_A": 0.21, "Bader_charge_e": -1.11}, "Mo_atom_farthest_off_a_site": {"height_A": -1.95, "neighbours_A": {"Mo": [2.31, 2.43, 2.43, 2.57, 2.57, 2.75, 2.82, 2.85, 2.86], "Ti": [3.08]}, "next_atom_beyond_those_A": 3.72, "Voronoi_volume_A3": 13.7, "from_the_nearest_Mo_site_A": 1.32}, "Pd_to_that_A": 4.08, "host_atoms_well_off_their_sites": 2, "over_the_lowest_form_eV": {"r²SCAN": 0.06}}, {"form": "C", "Pd": {"height_A": -2.32, "neighbours_A": {"Mo": [2.53, 2.54, 2.57, 2.62, 2.63, 2.78, 2.81, 2.84]}, "next_atom_beyond_those_A": 3.19, "Voronoi_volume_A3": 15.9, "from_the_nearest_Mo_site_A": 1.59, "Bader_charge_e": -0.98}, "host_atoms_well_off_their_sites": 1, "over_the_lowest_form_eV": {"r²SCAN": 0.36}}, {"form": "D", "Pd": {"height_A": -0.67, "neighbours_A": {"N": [2.06], "Mo": [2.46, 2.52, 2.69], "Ti": [2.61, 2.62]}, "next_atom_beyond_those_A": 2.89, "Voronoi_volume_A3": 14.7, "from_the_nearest_Mo_site_A": 1.15, "Bader_charge_e": -0.78}, "Mo_atom_farthest_off_a_site": {"height_A": -1.93, "neighbours_A": {"Mo": [2.4, 2.43, 2.54, 2.64, 2.71, 2.8, 2.84, 2.96], "Pd": [2.46], "Ti": [3.03]}, "next_atom_beyond_those_A": 3.73, "Voronoi_volume_A3": 14.0, "from_the_nearest_Mo_site_A": 1.34}, "Pd_to_that_A": 2.46, "host_atoms_well_off_their_sites": 1, "over_the_lowest_form_eV": {"r²SCAN": 0.77}}, {"form": "E", "Pd": {"height_A": -0.75, "neighbours_A": {"N": [2.11]}, "next_atom_beyond_those_A": 2.55, "Voronoi_volume_A3": 15.9, "from_the_nearest_Mo_site_A": 0.75, "Bader_charge_e": -0.77}, "Mo_atom_farthest_off_a_site": {"height_A": -1.8, "neighbours_A": {"Mo": [2.39, 2.39, 2.54, 2.64, 2.72, 2.73, 2.84, 2.91, 2.93], "Ti": [2.97]}, "next_atom_beyond_those_A": 3.38, "Voronoi_volume_A3": 14.7, "from_the_nearest_Mo_site_A": 1.64}, "Pd_to_that_A": 4.06, "host_atoms_well_off_their_sites": 2, "over_the_lowest_form_eV": {"r²SCAN": 1.69}}], "lowest_form_over_the_lowest_state_of_Pd_here_eV": {"r²SCAN": 2.88, "PBEsol": 2.59, "RPBE": 2.52}, "main_hops": [{"hop": 1, "between_forms": ["E", "C"], "atoms_that_move_A": [["Mo", 2.58], ["Pd", 2.45], ["Mo", 1.64], ["Mo", 1.39]], "Pd_at_the_top": {"height_A": -1.12, "neighbours_A": {"Mo": [2.5, 2.61, 2.63, 2.64, 2.96, 3.13], "N": [2.51], "Ti": [2.77, 3.03]}, "next_atom_beyond_those_A": 3.27, "Voronoi_volume_A3": 16.9, "Bader_charge_e": -0.74}, "top_over_its_two_ends_eV": {"r²SCAN": [0.24, 1.56]}, "top_over_the_lowest_form_eV": {"r²SCAN": 1.93}}, {"hop": 2, "between_forms": ["E", "D"], "atoms_that_move_A": [["Mo", 1.75], ["Mo", 1.59]], "Mo_at_the_top": {"height_A": -1.29, "neighbours_A": {"Mo": [2.39, 2.6, 2.61, 2.88, 3.06], "Pd": [2.55], "Ti": [2.68], "N": [2.69]}, "next_atom_beyond_those_A": 3.1, "Voronoi_volume_A3": 16.1, "Bader_charge_e": 0.04}, "top_over_its_two_ends_eV": {"r²SCAN": [0.26, 1.18]}, "top_over_the_lowest_form_eV": {"r²SCAN": 1.95}}], "lowest_route_along_[010]": {"hops_in_a_repeat": 12, "repeat_A": {"[010]": 6.3, "[-100]": 6.3}, "highest_hop": 2, "migration_barrier_eV": {"r²SCAN": 1.95, "PBEsol": 2.16, "RPBE": 1.96}}, "lowest_route_along_[-100]": {"hops_in_a_repeat": 12, "repeat_A": {"[010]": 6.3, "[-100]": 6.3}, "highest_hop": 2, "migration_barrier_eV": {"r²SCAN": 1.95, "PBEsol": 2.16, "RPBE": 1.96}}}], "result": {"in the perfect crystal": {"carried_in_r²SCAN_by": "Pd in place of Mo, with one Mo vacancy", "activation_energy_eV": {"r²SCAN": 3.94, "PBEsol": 3.74, "RPBE": 3.48}}, "along [010]": {"carried_in_r²SCAN_by": "Pd in place of Mo, with one Mo vacancy", "activation_energy_eV": {"r²SCAN": 3.52, "PBEsol": 3.57, "RPBE": 3.1}}, "along [-100]": {"carried_in_r²SCAN_by": "Pd in place of Mo, with one Mo vacancy", "activation_energy_eV": {"r²SCAN": 3.52, "PBEsol": 3.57, "RPBE": 3.1}}, "segregation_energy_eV_negative_if_bound": {"r²SCAN": -2.66, "PBEsol": -2.52, "RPBE": -2.4}, "easiest_top_over_the_lowest_state_in_the_perfect_crystal_eV": {"r²SCAN": 0.86, "PBEsol": 1.05, "RPBE": 0.7}, "easiest_direction_less_the_perfect_crystal_eV": {"r²SCAN": -0.42, "PBEsol": -0.17, "RPBE": -0.38}, "agreement": "The methods agree on the sign. In r²SCAN, PBEsol and RPBE the activation energy is lower along the interface. They span 0.25 eV, or 60% of the largest.", "with_the_segregation_energy_counted": {"about": "That difference plus the segregation energy is the change in the activation energy of the flux of Pd, while it's dilute and in equilibrium with the perfect crystal. A strongly bound one soon fills its sites, and then gains less.", "easiest_direction_less_the_perfect_crystal_eV": {"r²SCAN": -3.08, "PBEsol": -2.69, "RPBE": -2.77}, "agreement": "The methods agree on the sign. In r²SCAN, PBEsol and RPBE that flux has a lower activation energy along the interface. They span 0.39 eV, or 13% of the largest."}, "log10_rates": {"about": "The common logarithm of (kT/h) exp(−E/kT), per second, with that activation energy as E. The prefactor is assumed, and entropies and correlation are left out, so it may be off by a few powers of ten.", "at_100_C": {"easiest direction": {"r²SCAN": -34.7, "PBEsol": -35.3, "RPBE": -29.0, "spread": 6.3}, "perfect crystal": {"r²SCAN": -40.3, "PBEsol": -37.6, "RPBE": -34.1, "spread": 6.2}}, "at_400_C": {"easiest direction": {"r²SCAN": -13.2, "PBEsol": -13.6, "RPBE": -10.1, "spread": 3.5}, "perfect crystal": {"r²SCAN": -16.4, "PBEsol": -14.9, "RPBE": -12.9, "spread": 3.5}}}}, "structures": {"of": "Pd in place of Mo, with one Mo vacancy, at the interface, relaxed in r²SCAN", "cell_A": [[6.3013, 6.3013, 0.0], [-6.3013, 6.3013, 0.0], [-0.3913, -0.3913, 23.6406]], "interface_at_z_A": 11.82, "symbols": "Ti N Ti N Ti N Ti N Ti N Ti N Ti N Ti N Ti N Mo Mo Mo Mo Mo Mo Mo Mo Ti N Ti N Ti N Ti N Ti N Ti N Ti N Ti N Ti N Ti N Ti N Ti N Ti N Ti N Ti N Ti N Ti N Ti N Ti N Ti N Ti N Ti N Ti N Ti N Ti N Ti N Ti N Mo Mo Mo Mo Mo Mo Mo Mo Mo Mo Mo Mo Mo Mo Mo Mo Mo Mo Mo Mo Mo Mo Mo Mo Mo Mo Mo Mo Mo Mo Mo Mo Mo Mo Mo Mo Mo Mo Mo Mo Mo Mo Mo Mo Mo Mo Mo Mo Mo Mo Mo Mo Mo Mo Mo Mo Mo Mo Mo Mo Mo Mo Mo Mo Pd", "lowest_form_A": [[6.43, -4.07, 19.22], [6.33, -6.25, 19.46], [2.11, 0.07, 19.35], [2.19, -2.01, 19.34], [4.27, -2.09, 19.35], [4.25, -4.17, 19.46], [10.57, 0.07, 19.35], [10.54, -2.02, 19.36], [6.41, 4.2, 19.25], [6.34, 2.15, 19.35], [8.4, 2.21, 19.25], [8.48, 0.04, 19.36], [8.42, -2.08, 19.26], [2.19, 2.15, 19.35], [4.27, 2.18, 19.27], [4.27, 0.07, 19.15], [6.38, 0.07, 19.27], [6.35, -2.0, 19.35], [5.86, 5.15, 21.56], [5.78, -4.72, 21.58], [9.35, 1.66, 21.56], [2.71, -1.48, 21.5], [2.71, 1.81, 21.5], [9.28, -1.22, 21.51], [6.01, -1.49, 21.5], [6.02, 1.83, 21.51], [6.36, 2.16, 12.75], [6.38, 0.03, 12.77], [8.46, 0.07, 12.91], [8.49, -2.01, 12.9], [4.27, 4.26, 12.91], [4.22, 2.18, 12.77], [4.32, 0.13, 12.94], [4.26, -2.05, 13.01], [6.41, -2.08, 12.96], [6.36, -4.14, 12.84], [8.42, -4.09, 12.96], [2.15, 0.07, 13.01], [2.08, -2.11, 12.95], [8.5, 2.14, 12.79], [4.3, -4.19, 12.97], [10.57, 0.07, 13.02], [6.31, -6.2, 12.97], [6.33, 4.3, 12.79], [6.37, 0.07, 15.0], [6.36, -2.03, 15.05], [8.48, -2.02, 15.06], [2.17, 2.17, 15.05], [4.27, 2.17, 15.0], [4.26, 0.07, 15.02], [4.26, -2.04, 15.02], [4.25, -4.14, 15.07], [6.36, -4.14, 15.08], [0.06, 0.06, 15.07], [2.16, 0.06, 15.02], [2.16, -2.04, 15.04], [8.45, 2.16, 15.03], [8.46, 0.06, 15.03], [10.54, 0.04, 15.08], [10.56, -2.04, 15.03], [6.36, 4.25, 15.03], [6.36, 2.16, 14.97], [6.34, -2.02, 17.17], [6.36, -4.14, 17.17], [2.18, 2.14, 17.17], [2.15, 0.06, 17.2], [4.25, 0.05, 17.18], [4.26, -2.05, 17.2], [4.26, -4.16, 17.23], [10.56, 0.07, 17.23], [6.34, -6.24, 17.23], [6.36, 4.26, 17.16], [2.18, -2.02, 17.17], [8.46, 2.16, 17.16], [8.49, 0.06, 17.2], [8.46, -2.04, 17.18], [10.56, -2.01, 17.2], [4.26, 2.17, 17.16], [6.35, 2.15, 17.16], [6.37, 0.06, 17.16], [1.26, 0.19, 23.04], [7.54, -2.96, 23.02], [4.39, -2.94, 23.05], [4.38, 0.19, 22.97], [4.39, 3.32, 23.0], [10.68, 0.18, 23.2], [7.52, 0.19, 23.0], [7.53, 3.33, 23.02], [3.21, 2.15, 1.0], [9.49, -1.01, 1.0], [6.35, -0.99, 1.0], [6.34, 2.15, 1.0], [6.36, 5.29, 1.02], [6.36, -4.14, 1.02], [9.49, 2.16, 1.02], [3.21, -0.99, 1.0], [4.77, 3.72, 2.56], [11.08, 0.58, 2.64], [7.92, 0.57, 2.56], [7.92, 3.73, 2.58], [1.63, 0.58, 2.57], [7.93, -2.57, 2.58], [4.77, -2.56, 2.57], [4.78, 0.58, 2.55], [9.49, 2.15, 4.18], [3.2, -1.0, 4.18], [6.35, 5.3, 4.18], [6.35, -4.15, 4.18], [6.35, -0.99, 4.17], [6.35, 2.15, 4.18], [3.2, 2.15, 4.17], [9.5, -1.0, 4.17], [4.76, -2.57, 5.73], [4.77, 0.57, 5.75], [1.63, 0.56, 5.73], [7.92, -2.58, 5.77], [7.92, 0.57, 5.73], [7.92, 3.73, 5.77], [4.77, 3.73, 5.74], [11.07, 0.57, 5.79], [6.37, -0.99, 7.34], [6.35, 2.15, 7.34], [3.21, 2.17, 7.34], [9.49, -1.0, 7.33], [9.48, 2.12, 7.35], [3.19, -1.0, 7.36], [6.32, 5.28, 7.35], [6.34, -4.16, 7.31], [7.93, 0.55, 8.86], [8.02, 3.82, 9.01], [4.75, 3.73, 8.86], [11.04, 0.54, 9.06], [4.89, -2.7, 8.78], [4.68, 0.49, 8.99], [1.5, 0.69, 8.78], [7.92, -2.58, 9.01], [9.21, 2.08, 10.59], [2.28, -0.08, 11.02], [6.28, 5.01, 10.58], [6.32, -4.17, 10.56], [6.39, -0.66, 10.6], [3.53, 2.19, 10.6], [4.12, -1.92, 11.02], [9.37, -1.13, 10.48], [6.35, 2.15, 10.26]], "top_of_the_easiest_route_A": [[6.43, -4.07, 19.22], [6.33, -6.25, 19.46], [2.11, 0.07, 19.35], [2.19, -2.01, 19.34], [4.27, -2.09, 19.35], [4.25, -4.17, 19.46], [10.57, 0.07, 19.35], [10.54, -2.02, 19.36], [6.41, 4.2, 19.25], [6.34, 2.15, 19.35], [8.4, 2.21, 19.25], [8.48, 0.04, 19.36], [8.42, -2.08, 19.26], [2.19, 2.15, 19.35], [4.27, 2.18, 19.27], [4.27, 0.07, 19.15], [6.38, 0.07, 19.27], [6.35, -2.0, 19.35], [5.86, 5.15, 21.56], [5.78, -4.72, 21.58], [9.35, 1.66, 21.56], [2.71, -1.48, 21.5], [2.71, 1.81, 21.5], [9.28, -1.22, 21.51], [6.01, -1.49, 21.5], [6.02, 1.83, 21.51], [6.31, 2.22, 12.86], [6.33, 0.11, 12.97], [8.36, 0.13, 12.99], [8.4, -2.01, 13.03], [4.19, 4.23, 12.98], [4.18, 2.21, 12.79], [4.33, 0.16, 12.96], [4.25, -2.02, 12.98], [6.33, -2.01, 13.02], [6.33, -4.12, 12.86], [8.38, -4.07, 12.96], [2.13, 0.08, 13.01], [2.12, -2.11, 12.96], [8.47, 2.17, 12.82], [4.28, -4.15, 12.92], [10.5, 0.05, 12.96], [6.3, -6.2, 12.94], [6.32, 4.3, 12.84], [6.34, 0.11, 15.08], [6.33, -2.02, 15.07], [8.43, -2.02, 15.11], [2.13, 2.18, 15.06], [4.24, 2.19, 15.03], [4.24, 0.08, 15.03], [4.24, -2.02, 15.02], [4.23, -4.13, 15.06], [6.33, -4.14, 15.09], [0.03, 0.07, 15.06], [2.13, 0.07, 15.02], [2.14, -2.02, 15.05], [8.44, 2.19, 15.06], [8.44, 0.09, 15.06], [10.53, 0.07, 15.04], [10.54, -2.02, 15.06], [6.34, 4.28, 15.04], [6.34, 2.19, 15.02], [6.32, -2.01, 17.18], [6.35, -4.13, 17.18], [2.16, 2.15, 17.19], [2.13, 0.07, 17.2], [4.23, 0.06, 17.19], [4.24, -2.04, 17.2], [4.25, -4.15, 17.24], [10.55, 0.08, 17.21], [6.33, -6.24, 17.24], [6.35, 4.27, 17.17], [2.17, -2.01, 17.18], [8.45, 2.17, 17.18], [8.48, 0.07, 17.2], [8.45, -2.03, 17.2], [10.55, -2.0, 17.2], [4.25, 2.18, 17.18], [6.34, 2.16, 17.17], [6.35, 0.08, 17.2], [1.28, 0.18, 23.03], [7.56, -2.97, 23.0], [4.41, -2.95, 23.04], [4.4, 0.18, 22.96], [4.41, 3.31, 22.99], [10.7, 0.17, 23.18], [7.54, 0.18, 22.99], [7.55, 3.32, 23.01], [3.25, 2.13, 0.98], [9.53, -1.03, 0.99], [6.39, -1.01, 0.98], [6.38, 2.12, 0.98], [6.4, 5.27, 1.0], [6.4, -4.16, 1.0], [9.52, 2.14, 1.01], [3.24, -1.01, 0.99], [4.83, 3.69, 2.54], [11.13, 0.54, 2.59], [7.97, 0.54, 2.54], [7.98, 3.7, 2.55], [1.68, 0.54, 2.54], [7.98, -2.61, 2.53], [4.82, -2.6, 2.54], [4.83, 0.55, 2.53], [9.56, 2.11, 4.16], [3.27, -1.04, 4.15], [6.42, 5.25, 4.15], [6.42, -4.19, 4.13], [6.42, -1.04, 4.14], [6.42, 2.1, 4.15], [3.27, 2.1, 4.15], [9.57, -1.05, 4.14], [4.85, -2.62, 5.7], [4.86, 0.51, 5.74], [1.71, 0.51, 5.69], [8.01, -2.62, 5.68], [8.01, 0.52, 5.7], [8.01, 3.68, 5.73], [4.86, 3.67, 5.71], [11.15, 0.52, 5.7], [6.47, -1.06, 7.29], [6.45, 2.07, 7.28], [3.33, 2.08, 7.3], [9.6, -1.06, 7.31], [9.56, 2.1, 7.31], [3.3, -1.06, 7.34], [6.43, 5.2, 7.29], [6.45, -4.21, 7.23], [8.06, 0.4, 8.85], [8.05, 3.72, 8.93], [4.87, 3.65, 8.87], [5.03, -2.74, 8.79], [4.77, 0.39, 9.01], [1.57, 0.61, 8.75], [8.11, -2.76, 8.76], [9.28, 2.15, 10.52], [2.3, -0.08, 11.01], [6.32, 4.83, 10.68], [6.4, -4.31, 10.56], [6.48, 1.87, 10.12], [3.52, 2.21, 10.54], [11.24, 0.59, 8.78], [4.16, -1.87, 10.93], [10.31, -0.3, 10.88], [7.67, -1.42, 10.83]]}, "run_times": ["search for forms and paths on the learned potential PET-MAD, 39 runs (127 to 147 atoms): 2 to 2,339 s each on 8 vCPUs (AMD EPYC, Intel Xeon).", "search for forms and paths on the learned potential PET-MAD, 3 runs (145 to 147 atoms): 787 to 5,835 s each on 16 vCPUs (AMD EPYC).", "force constants on the learned potential PET-MAD, from which DFT's optimiser starts, 22 runs (145 to 147 atoms): 38 to 176 s each on 8 vCPUs (AMD EPYC, Intel Xeon).", "r²SCAN relaxations of forms, paths and saddles in the DFT code, 35 runs (145 to 147 atoms): 12 to 221 s each on one H100.", "r²SCAN single point, with a search for lower electronic states, in the DFT code, 17 runs (127 to 147 atoms): 38 to 60 s each on one H100.", "PBEsol stresses of the perfect crystal, for its lattice, in the DFT code (1 atoms): 5 s on 16 vCPUs (AMD EPYC).", "PBEsol single point, with a search for lower electronic states, in the DFT code, 9 runs (127 to 147 atoms): 26 to 32 s each on one H100.", "RPBE stresses of the perfect crystal, for its lattice, in the DFT code (1 atoms): 4 s on 16 vCPUs (AMD EPYC).", "RPBE single point, with a search for lower electronic states, in the DFT code, 9 runs (127 to 147 atoms): 21 to 53 s each on one H100.", "r²SCAN single point, with a search for lower electronic states, in the DFT code (146 atoms): 46 s on one H200.", "PBEsol single point, with a search for lower electronic states, in the DFT code (146 atoms): 37 s on one H200.", "RPBE single point, with a search for lower electronic states, in the DFT code (146 atoms): 33 s on one H200.", "r²SCAN relaxations of forms, paths and saddles in the DFT code, 5 runs (127 to 128 atoms): 484 to 1,659 s each on 8 vCPUs (AMD EPYC 9755).", "r²SCAN single point, with a search for lower electronic states, in the DFT code (128 atoms): 387 s on 16 vCPUs (AMD EPYC).", "PBEsol single point, with a search for lower electronic states, in the DFT code (128 atoms): 217 s on 16 vCPUs (AMD EPYC).", "RPBE single point, with a search for lower electronic states, in the DFT code (128 atoms): 160 s on 16 vCPUs (AMD EPYC)."]}